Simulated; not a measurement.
{"formula": "Co2Fe3Nb(PO4)6", "space_group": "R3", "property": "band gap", "method": {"name": "HSE06, without phonons or spin–orbit coupling", "program": "dft", "known_error": "In our tests on 44 magnetic insulators of 3d metals, HSE06 missed the measured gap, mostly an edge of absorption, by 0.7 eV on average, and was usually too wide."}, "notes": ["The least direct gap is taken within one spin.", "Excitations within a partly filled d shell can absorb light far below this gap.", "Coordinates of k are in the reciprocal axes of the conventional cell.", "The remaining notes are on the crystal's structure and ground state.", "r²SCAN+U can choose the wrong magnetic order, or give one to a crystal that really has none."], "caution": "The crystal's structure or ground state is in some doubt; see the notes after the results.", "values": {"band_gap_eV": 3.71, "gap_type": "between opposite spins", "valence_top_at": "zone-boundary point k = (0, 0.5, 1)", "conduction_bottom_at": "Γ", "least_direct_gap_eV": 3.95, "least_direct_gap_at": "zone-boundary point k = (0, 0, 1.5)", "sizes_of_the_largest_moments_within_atomic_spheres_μB": {"Fe": 4.06, "Co": 2.69}}, "structure": {"cell": {"a": 8.597, "c": 20.653}, "sites": [["Co", "3a", 0, 0, -0.0009], ["Co", "3a", 0, 0, 0.4961], ["Fe", "3a", 0, 0, 0.1412], ["Fe", "3a", 0, 0, 0.3515], ["Fe", "3a", 0, 0, 0.639], ["Nb", "3a", 0, 0, 0.8518], ["P", "9b", 0.0043, 0.7095, 0.2457], ["P", "9b", 0.0341, 0.3669, 0.4093], ["O", "9b", 0.001, 0.803, 0.3072], ["O", "9b", 0.0109, 0.1944, 0.8035], ["O", "9b", 0.0104, 0.8307, 0.9185], ["O", "9b", 0.0207, 0.185, 0.4216], ["O", "9b", 0.1395, 0.4658, 0.3503], ["O", "9b", 0.144, 0.6794, 0.8517], ["O", "9b", 0.1667, 0.4861, 0.7378], ["O", "9b", 0.1693, 0.6864, 0.2374]], "relaxed_in": "r²SCAN+U (U = 2.3 eV on Co and 2.5 eV on Fe)", "starting_structure": "a calculated one from the Alexandria database"}, "ground_state": {"method": "r²SCAN+U", "program": "dft", "energy_above_hull_meV_per_atom": 27, "band_gap_eV": 2.8, "magnetic_order": "ferrimagnetic", "kind_of_order_is_decided_in_this_method": false}, "notes_on_the_results": {"notes": ["The valence top is in the minority spin, and the conduction bottom in the other.", "The remaining notes are on the crystal's structure and ground state.", "The magnetic order is undecided, since the lowest states are too close to rank with confidence."]}, "run_times": {"this_property": ["HSE06 single point with band energies (36 atoms, 3×3×3 k-mesh, bands at 8 k-points, spin-polarised): 4.0 min on 32 vCPUs (AMD EPYC)."]}}